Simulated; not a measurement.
{"formula": "Fe2TaAl", "space_group": "Fm-3m", "property": "band gap", "method": {"name": "HSE06, without phonons or spin–orbit coupling, but for the values that name the coupling", "program": "dft", "known_error": "In our tests on eight compounds of Cr, Fe, Co or Ni without moments, HSE06's gap was always wider than the measured one, by 0.5 to 2.3 eV, about as much as it lay above plain r²SCAN's."}, "notes": ["The change that spin–orbit coupling makes to the gap is from HSE06 made self-consistent with it."], "structure": {"cell": {"a": 5.865}, "sites": [["Fe", "8c", 0.25, 0.25, 0.25], ["Ta", "4a", 0, 0, 0], ["Al", "4b", 0.5, 0.5, 0.5]], "relaxed_in": "r²SCAN", "starting_structure": "a calculated one from the Open Quantum Materials Database"}, "values": {"band_gap_eV": 1.81, "gap_type": "direct", "valence_top_at": "X", "conduction_bottom_at": "X", "least_direct_gap_eV": 1.81, "band_gap_with_spin_orbit_eV": 1.57, "least_direct_gap_with_spin_orbit_eV": 1.57}, "ground_state": {"method": "r²SCAN", "program": "dft", "energy_above_hull_meV_per_atom": 0, "band_gap_eV": 0.73, "band_gap_with_spin_orbit_eV": 0.68, "magnetic_order": "none"}, "run_times": {"this_property": ["HSE06 single point with band energies (4 atoms, 7×7×7 k-mesh, bands at 3 k-points): 8 s on 16 vCPUs (AMD EPYC).", "HSE06 single point (4 atoms, 4×4×4 k-mesh): 4 s on 16 vCPUs (AMD EPYC).", "HSE06+SOC single point (4 atoms, 4×4×4 k-mesh): 10 s on 16 vCPUs (AMD EPYC).", "Together these used 5.9 vCPU-minutes."]}}